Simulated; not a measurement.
{"property": "binding of a point defect to a dislocation", "host": "BAs", "host_structure": "zinc-blende", "dislocation": "30° Shockley partial", "burgers_vector": "1/6⟨112⟩, 1.95 Å long", "line": "⟨110⟩", "glide_plane": "{111}", "core": "As core", "form": "glide set, with its core atoms paired along the line", "defect": "Se in place of As", "series": ["Substitutes for As, and its vacancy, at the 30° Shockley partial (As core) in BAs, by defect", "Se in place of As at the dislocations of BAs, by dislocation"], "definition": "The defect's energy in the perfect crystal less that at its best place found at the core, each over the same cell without it, so that a positive value means attraction. The defect is defined by the atoms added and removed, and may take any shape. The main value has the Fermi level at the middle of each method's own gap, and on each side the charge that HSE06 makes stable there, among those found. The cores' own bands keep their filling.", "cell": "A periodic cell of 576 atoms, 13.5 Å long along the line, has two straight dislocations of opposite sign, joined by a ribbon of intrinsic stacking fault. Each lies 16 Å from the nearest other, and the cell was strained to cancel its mean stress, except along the line. The two cores are chemically unlike, and can carry opposite charges, which shifts each one's electrostatic potential. One dislocation takes the defect.", "method": "Plane-wave PAW DFT in our DFT code, at 0 K, with no vibrations or spin–orbit coupling. Every run has a cutoff of 330 eV (the middle of its fade, and below the program's default for many elements), with our DFT code's larger frozen core for As, and Gaussian smearing of 0.01 eV. r²SCAN relaxed the structures, at its own lattice. The values in HSE06 and a dielectric-dependent r²SCAN hybrid (10.7% exact exchange, which is 1/ε∞ in r²SCAN) are single points on those. Each supercell's energy follows our DFT code's search for lower electronic states, magnetic ones included. The reference is a perfect supercell of 576 atoms with the same length along the line. Forces are under 0.02 eV/Å, at the k-point (¼, ¼, ¼). Charged cells have Kumagai and Oba's correction, with r²SCAN's static permittivity (a mean of 9.4), and the two cells are aligned by the potential at the atoms farthest from the cores. A charge counts only where our own test finds its carriers bound to the defect, and not spread through the cell or along a core. A carrier that only a hybrid's own relaxation would trap is missed.", "search": "At the core the learned potential PET-MAD made 62 relaxations, from unlike sites and from random leaps. At each charge of the main search another learned potential relaxed 41 starts. DFT relaxed 20 structures: the lowest of those and some sites picked for their strain or bonding, and at other charges its own lowest and some with a bond opened, and some for their likeness to the crystal's best. The perfect crystal was searched likewise, with 3 in DFT.", "known_errors": "This kind of calculation missed its small check against measurements. In Si, r²SCAN binds neutral O 44% and neutral B 90% more strongly than measured, and neutral Au 53% more weakly, though measurements average over sites. A weaker check of sites, mostly against images of nitride alloys, passed with 9 of 10: in eight cases in GaN, AlN and diamond (four from one experiment) r²SCAN puts the solute on the observed side of the core, as its size alone would, and in GaN it picks the dislocation that gathers more Al, but not the one that gathers more Mg. Binding energies in other hosts, and the charge levels, are unchecked. In 15 repeats, a cell with 1.8 times the atoms changed r²SCAN's binding by 0.025 eV (3%) on average, and by up to 0.08 eV (20%) for a charged dopant in GaAs. In 5, a longer line changed it by 0.016 eV (1%) on average. In 29 random cases, two searches from different seeds, one twice as wide and neither with exchanges of atoms, gave main values within 0.05 eV in 25. For a vacancy and an interstitial in SiC they differed by 0.6 and 0.7 eV (19 and 66%). In 6 cases the energy at some charge differed by over 0.1 eV, so the other charges and the levels are less sure. On 67 bindings in 14 semiconductors, r²SCAN in VASP differed by 0.024 eV (2%) on average, and at most by 0.18 eV (43%), for Cu in InP. That leaves out five in which VASP ended in another spin state, and those in which it gave no value. In 58 tests of r²SCAN, PBEsol and RPBE on small cells, these settings gave forces within 0.5% of those at 600 eV with the default cores.", "doubts": ["A charged defect's binding here includes the electrostatic potential of a charged line, which depends on the distance to the other core, and in a real crystal on its screening.", "Some of these results are doubtful; see the notes after them."], "charge": {"at_the_core": -1, "in_the_perfect_crystal": 1}, "binding_energy_eV": {"r²SCAN": 1.5, "HSE06": 1.32, "dielectric-dependent r²SCAN hybrid": 1.48}, "agreement": "All find attraction. They span 0.18 eV, or 13% of their mean size.", "by_charge": {"+1": {"r²SCAN at the core": "4 B at 2.05–2.37 Å, 0.0 μB, and metastable, as freeing carriers to a band gains 0.25 eV", "r²SCAN in the perfect crystal": "4 B at 2.12 Å, 0.0 μB"}, "0": {"r²SCAN at the core": "4 B at 2.06–2.15 Å, 1.0 μB, and metastable, as freeing carriers to a band gains 0.70 eV", "r²SCAN in the perfect crystal": "leaves electrons in a band"}, "−1": {"r²SCAN at the core": "3 B at 2.03–2.06 Å, 0.0 μB", "r²SCAN in the perfect crystal": "leaves electrons in a band"}, "−3": {"r²SCAN at the core": "leaves electrons in a band", "r²SCAN in the perfect crystal": "not calculated"}}, "charge_levels": {"about": "Transitions between the charges that count, in eV above the perfect crystal's valence edge, so with no shallow, hydrogen-like ones. HSE06 has only the charges that r²SCAN makes stable, or nearly so, in or near its gap, at the core or in the crystal. The core's are given only within the window in which the clean core stays neutral, as judged by the clean array's bands and by opening a bond to trap two carriers.", "r²SCAN": {"crystal's_gap": 1.4, "in_the_perfect_crystal": "none found", "window": [0.11, 0.7], "at_the_core": "none found", "binding_eV_with_the_Fermi_level_at_the_window's_ends": [0.32, 1.5]}, "HSE06": {"crystal's_gap": 1.84, "in_the_perfect_crystal": "none found", "window": [0.12, 1.16], "at_the_core": {"+1/−1": 0.17}, "binding_eV_with_the_Fermi_level_at_the_window's_ends": [-0.19, 1.79]}}, "by_place": {"about": "r²SCAN's binding at each unlike place that it relaxed, with the charge +1 there and in the perfect crystal. It leaves out 4 where the defect didn't hold that charge or the other dislocation changed, which may be lower.", "columns": ["x from the core's middle (Å)", "y", "the clean site's volume (% over the crystal's)", "nearest atoms", "binding (eV)"], "rows": [[-9.4, 7.7, 0.0, "4 B at 2.11–2.13 Å", 0.02, "between the dislocations"], [1.5, 2.0, 4.8, "4 B at 2.05–2.37 Å", -0.15], [0.9, -3.6, -4.6, "4 B at 2.05–2.12 Å", -0.17], [0.9, -3.5, -0.6, "4 B at 2.07–2.16 Å", -0.26], [2.7, -0.7, 0.3, "4 B at 2.11–2.14 Å", -0.29]]}, "structures_in_r²SCAN": {"about": "Of the main states. Atoms are given in Å from the guest, with z along the line, and at the core y normal to {111}. The crystal's nearest neighbours are 2.07 Å apart. A Löwdin charge depends on its basis, and suits only a comparison of the two places.", "clean_core": {"period_ang": 6.77, "in_6.77_ang_of_line": {"rings_of_3_4_5_or_7_atoms": {"5": 3}, "atoms_without_their_four_usual_neighbours": {"As bonded to 1 As and 3 B": 2}}, "shortest_and_longest_bonds_ang": {"B–As": [2.01, 2.19], "As–As": [2.6, 2.6]}, "least_and_greatest_bond_angle_deg": [93, 125]}, "at_the_core": {"ang_from_the_core's_middle": 0.8, "side": "the extra half-plane's (compressed)", "clean_site's_Voronoi_volume_percent_over_the_crystal's": 12.8, "clean_site's_neighbours": {"As": 1, "B": 3}, "electron's_potential_energy_at_the_clean_site_over_the_far_atoms'_eV": -0.55, "nearest_atoms": "3 B at 2.03–2.06 Å", "ang_off_its_site": 0.09, "host_atoms_that_moved_over_0.3_bonds": 1, "Lowdin_charge_e": 0.41, "moment_added_to_the_cell_muB": 0.0, "charge_correction_eV": 0.09, "atoms": ["Se 0.00 0.00 0.00", "B 1.85 0.85 0.01", "B 0.03 -2.01 0.29", "B -1.76 0.86 0.65", "As -2.75 0.17 -1.10", "As 0.99 -2.66 -1.44", "As 2.78 0.16 1.74", "As 2.82 0.16 -1.68", "As -1.91 -2.64 0.44", "As 1.60 2.90 -0.32", "B -1.71 0.85 -2.79", "As -1.49 2.93 0.96", "As 0.97 -2.63 1.99", "As 0.03 -0.02 -3.50", "As -2.73 0.17 2.32", "B -2.84 -1.92 -1.22", "B 0.03 -2.01 -3.13"]}, "in_the_perfect_crystal": {"nearest_atoms": "4 B at 2.12 Å", "ang_off_its_site": 0.0, "host_atoms_that_moved_over_0.3_bonds": 0, "Lowdin_charge_e": 0.71, "moment_added_to_the_cell_muB": 0.0, "charge_correction_eV": 0.1, "atoms": ["Se 0.00 0.00 0.00", "B 0.00 -2.12 0.00", "B -1.00 0.71 -1.73", "B 2.00 0.71 0.00", "B -1.00 0.71 1.73", "As 0.98 -2.77 1.70", "As 0.01 -0.01 -3.39", "As 0.98 -2.77 -1.70", "As -0.98 2.78 -1.69", "As -1.97 -2.77 0.00", "As 0.01 -0.01 3.39", "As -2.94 -0.01 -1.69", "As 2.94 -0.01 1.70", "As -0.98 2.78 1.69", "As -2.94 -0.01 1.69", "As 2.94 -0.01 -1.70", "As 1.95 2.78 0.00"]}}, "notes_on_the_results": {"doubts": ["Atoms over two bonds from the defect moved by up to 0.6 Å, so the core has shifted or been rebuilt, and the value holds for one defect in each 14 Å of line.", "In r²SCAN the clean cell would itself take up charge at that Fermi level, so the neutral line isn't the true reference there."]}, "run_times": ["r²SCAN relaxation of the host alone in the dipole's cell, with a search for lower electronic states, in our DFT code (576 atoms): 33 s on one H100.", "a search of a defect's sites and shapes, with the learned potential PET-MAD, 2 runs (576 atoms): 175 to 352 s each on 16 vCPUs (AMD EPYC).", "r²SCAN relaxation of the defect in the dipole's cell, with a search for lower electronic states, in our DFT code, 20 runs (576 atoms): 23 to 43 s each on one H100.", "relaxations with a learned potential, and not DFT, 7 runs (576 atoms): 4 to 8 s each on one shared H100.", "r²SCAN relaxation of the host after the guest has left, in the dipole's cell, with a search for lower electronic states, in our DFT code (576 atoms): 27 s on one H100.", "HSE06 single point of the defect in the dipole's cell, with a search for lower electronic states, in our DFT code, 3 runs (576 atoms): 40 to 41 s each on one H100.", "HSE06 single point of the host alone in the dipole's cell, with a search for lower electronic states, in our DFT code (576 atoms): 39 s on one H100.", "r²SCAN relaxation of carriers that the clean core traps, in the dipole's cell, with a search for lower electronic states, in our DFT code, 2 runs (576 atoms): 25 to 28 s each on one H100.", "HSE06 single point of carriers that the clean core traps, in the dipole's cell, with a search for lower electronic states, in our DFT code (576 atoms): 38 s on one H100.", "dielectric-dependent r²SCAN hybrid single point of the defect in the dipole's cell, with a search for lower electronic states, in our DFT code (576 atoms): 50 s on one H100.", "dielectric-dependent r²SCAN hybrid single point of the host alone in the dipole's cell, with a search for lower electronic states, in our DFT code (576 atoms): 48 s on one H100.", "r²SCAN relaxation of the host alone in the perfect supercell, with a search for lower electronic states, in our DFT code (576 atoms): 20 s on one H100.", "r²SCAN relaxation of the defect in the perfect supercell, with a search for lower electronic states, in our DFT code, 3 runs (576 atoms): 24 to 43 s each on one H100.", "HSE06 single point of the defect in the perfect supercell, with a search for lower electronic states, in our DFT code (576 atoms): 41 s on one H100.", "HSE06 single point of the host alone in the perfect supercell, with a search for lower electronic states, in our DFT code (576 atoms): 38 s on one H100.", "dielectric-dependent r²SCAN hybrid single point of the defect in the perfect supercell, with a search for lower electronic states, in our DFT code (576 atoms): 54 s on one H100.", "dielectric-dependent r²SCAN hybrid single point of the host alone in the perfect supercell, with a search for lower electronic states, in our DFT code (576 atoms): 47 s on one H100."]}